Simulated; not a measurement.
{"formula": "K4Y3PaS8", "space_group": "R-3m", "property": "Bader charges", "method": {"name": "r²SCAN+rVV10, with Bader's analysis of the density", "program": "our DFT code", "known_error": "In our tests on over 100 crystals, our DFT code's and VASP's mean charges of an element differed by 0.01 e in the median, and by about 0.3 e at most, in perchlorates, where our DFT code's match a calculation with all the electrons."}, "notes": ["Sites are numbered by element in the order of the structure's list, and are given only where an element's atoms differ by 0.05 e or more.", "A Bader charge is not an oxidation state: in a salt it's usually smaller, and in an alloy it also counts how the atoms share the space.", "Our own script averages the atoms' charges, and gives any maximum of the density on a bond between two like atoms of a non-metal or metalloid to those atoms.", "Electrons between the atoms, as in an electride, count as an atom's unless the density has a maximum there.", "The values leave out spin–orbit coupling.", "The remaining notes are on the crystal's structure and ground state.", "Few compounds of Pa have been made, so a missing competing phase is likelier than usual.", "A partly filled 5f shell has several states in r²SCAN, and a calculation can end in one that is up to 0.1 eV per atom above the lowest, with another gap and another ranking of the magnetic orders.", "r²SCAN+rVV10 can give a metal moments that are too large, or that the real one lacks, and can choose the wrong order."], "caution": "The crystal's structure or ground state is in some doubt; see the notes after the results.", "structure": {"cell": {"a": 8.065, "c": 21.842}, "sites": [["K", "3a", 0, 0, 0], ["K", "9e", 0.5, 0, 0], ["Y", "9d", 0.5, 0, 0.5], ["Pa", "3b", 0, 0, 0.5], ["S", "6c", 0, 0, 0.235], ["S", "18h", 0.167, 0.833, 0.569]], "relaxed_in": "r²SCAN+rVV10", "starting_structure": "a calculated one from the Alexandria database"}, "values": {"mean_charges_e": {"K": 0.8, "Y": 1.99, "Pa": 2.13, "S": -1.41}, "charges_of_unlike_sites_e": {"S1": -1.45, "S2": -1.4}, "mean_basin_volumes_Å3": {"K": 20.5, "Y": 14.8, "Pa": 21.0, "S": 32.8}}, "ground_state": {"method": "r²SCAN+rVV10", "program": "our DFT code", "energy_above_hull_meV_per_atom": 34, "magnetic_order": "ferromagnetic"}, "notes_on_the_results": {"notes": ["The remaining notes are on the crystal's structure and ground state.", "The ground state's moments on protactinium are the spins alone, without the orbital moments that spin–orbit coupling brings. The real moments on protactinium, and their order, may be quite different, or they may vanish.", "The ground state's Fermi level lies about 0.6 eV above a gap of about 2.4 eV, with 2 electrons between them for every 16 atoms. r²SCAN puts the filled 5f levels of protactinium too high and the empty ones too low, which can close a gap, and then makes its magnetic order unreliable."]}, "run_times": {"this_property": ["Our DFT code, r²SCAN+rVV10 single point with Bader charges (16 atoms, 784 k-points, spin-polarised): 2.6 min on 16 vCPUs (Intel Xeon)."]}}